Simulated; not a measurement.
{"material": "amorphous C₅₀N₂₅Si₂₅ at 3.194 g/cm³", "family": "covalent amorphous films", "design": {"base": "C", "second": "N", "second_percent": 25, "third": "Si", "third_percent": 25, "fourth": null, "fourth_percent": 0, "packing": 103}, "nominal_atomic_percent": {"C": 50.0, "N": 25.0, "Si": 25.0}, "method": "Learned potentials (NEPs) cooled 6 melts of about 96 atoms (starting temperature 4600 to 5000 K) at 10 to 43 K/ps, at the design's density. Of several coolings of each, the amorphous one of lowest energy was annealed by the learned potential PET-MAD. The amorphous ones were 5 from NEP89. r²SCAN+rVV10 then relaxed each glass's atoms at 0 K. Springs hindered gas molecules from forming while it was hot, and where there is Si they also hinder any O from bonding to C or H. The density is an input. So fast a quench leaves far more dangling bonds than a real film has, and the composition may really crystallise or unmix. VASP then calculated the cells in r²SCAN+rVV10 at one k-point, without spin. A cell counts as relaxed if no force is over 0.15 eV/Å. A learned potential proposes how the ions follow a strain or a field, and directions in which it slides are pinned. That can leave one cell's modulus a fifth too high. The moduli are Voigt's averages, an upper bound. Neighbours are counted within 0.4 Å of the sum of their covalent radii but not across four-membered rings, and their means are over the atoms other than hydrogen. The mean bond length averages each kind of bond's median, and leaves out bonds to hydrogen. The formation energy is from the elements' crystals and molecules, whose runs had their own cutoff and k-meshes, with no correction. The electrons' responses are plain r²SCAN's. The spectrum is of independent electrons on a finer mesh, with the empty bands raised by HSE06's shift. The index is at 633 nm, from ε∞ in a finite field, with that spectrum's dispersion. A defect's absorption can pull a cell's index below √ε∞.", "check_against_measurements": {"summary": "Against measurements on deposited films, at their measured densities, this method's mean error, and its root-mean-square error in a change, were: Young's modulus 15% high and 31% (9 cases, and 4 with no value); index 31% high and 76% (10 cases, and 7 with no value); dielectric constant κ 4% low and 23% (13 cases, and 1 with no value). Over amorphous materials of all sorts, they were 1% high and 2% for 50 bond lengths, and 1% high and 13% for 53 coordination numbers. The index did no better than predicting no change. No formation energy or thermal conductivity was compared.", "properties": {"Young's modulus": {"bar": "missed, with an error in a change of 31%, against a bar of 22% and 143% for predicting no change", "least_change_taken_as_resolved": "37%"}, "dielectric constant κ": {"bar": "missed, with an error in a change of 23%, against a bar of 15% and 40% for predicting no change", "least_change_taken_as_resolved": "27%"}, "mean bond length": {"bar": "missed, with an error in a change of 2.7% among films, against a bar of 2% and 22% for predicting no change", "least_change_taken_as_resolved": "4%"}, "mean coordination number": {"bar": "missed, with an error in a change of 13% (15% among films), against a bar of 10% and 69% for predicting no change", "least_change_taken_as_resolved": "17%"}}, "failed": {"refractive index": "an error in a change of 76%, against a bar of 3.5% and 18% for predicting no change"}}, "caution": "Some of these results are doubtful; see the notes after them.", "density_g_per_cm3": {"mean": 3.194, "standard_error": 0.0, "cells": 5}, "youngs_modulus_gpa": {"mean": 369.214, "standard_error": 7.654, "cells": 5}, "mean_coordination": {"mean": 3.496, "standard_error": 0.021, "cells": 5}, "mean_bond_length_angstrom": {"mean": 1.651, "standard_error": 0.007, "cells": 5}, "formation_energy_ev_per_atom": {"mean": -0.097, "standard_error": 0.011, "cells": 5}, "pressure_gpa": {"mean": 12.203, "standard_error": 1.517, "cells": 5}, "reuss_lower_bound_on_youngs_modulus_gpa": 343.419, "neighbours": {"C": {"C": {"number": 2.775, "median_distance_angstrom": 1.477}, "N": {"number": 0.071, "median_distance_angstrom": 1.459}, "Si": {"number": 0.558, "median_distance_angstrom": 1.874}}, "N": {"C": {"number": 0.142, "median_distance_angstrom": 1.459}, "Si": {"number": 2.9, "median_distance_angstrom": 1.723}}, "Si": {"C": {"number": 1.117, "median_distance_angstrom": 1.874}, "N": {"number": 2.9, "median_distance_angstrom": 1.723}, "Si": {"number": 0.117, "median_distance_angstrom": 2.586}}}, "notes_on_the_results": {"known_limit": "A later test found that the cells of amorphous C₅₀N₂₅Si₂₅ at 3.194 g/cm³ (a packing of 103) have partly unmixed. On average, C is 76% of the atoms in a cell's richer half and 19% in the other, where a random mix would give about 58% and 42%. The means over the cells may therefore depend on their size, and needn't be a uniform film's. ", "remarks": ["1 of the 6 melts ended with crystallites or stacked layers, and is left out.", "Cell 2 gave no response to a field. Its ε∞ was very uneven or far too large, as a level in the gap can make it, and is left out.", "Cell 3 gave no response to a field. Its gap in r²SCAN is under 0.25 eV, which is too narrow for a finite field.", "Cell 4 gave no response to a field. The electrons didn't reach self-consistency.", "HSE06's highest filled and lowest empty levels at Γ, which may be a defect's, lie 0.60, 0.43, 0.79 eV apart in the cells. It puts the six levels on each side of the gap 0.64 eV further apart, on average, than r²SCAN does."]}, "run_times": ["melt and quenches on learned NEPs in LAMMPS, and an anneal on PET-MAD-S 1.6, 6 runs (96 atoms): 2,769 to 3,360 s each on 4 vCPUs (Intel Xeon).", "r²SCAN+rVV10 relaxation in VASP, 5 runs (96 atoms): 214 to 599 s each on 16 vCPUs (AMD EPYC, Intel Xeon).", "r²SCAN response to a field in VASP (96 atoms): 1,631 s on 16 vCPUs (AMD EPYC).", "r²SCAN+rVV10 force constants in VASP (96 atoms): 420 s on 16 vCPUs (AMD EPYC).", "r²SCAN+rVV10 elastic constants in VASP, 5 runs (96 atoms): 344 to 931 s each on 16 vCPUs (AMD EPYC, Intel Xeon).", "HSE06 levels in VASP, 3 runs (96 atoms): 81 to 379 s each on 16 vCPUs (AMD EPYC, Intel Xeon).", "r²SCAN optical spectrum in VASP, 3 runs (96 atoms): 154 to 528 s each on 16 vCPUs (AMD EPYC, Intel Xeon).", "r²SCAN response to a field in VASP, with no result, 2 runs: 41 to 1,516 s each on 16 vCPUs (AMD EPYC, Intel Xeon)."]}